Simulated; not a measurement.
{"formula": "OsSb2", "space_group": "Pnnm", "property": "relaxed structure and ground state", "method": {"name": "LAK", "program": "VASP 6.6.1", "in_general": "The crystal is relaxed with density functional theory in VASP, a plane-wave PAW code, using LAK, a meta-GGA functional, with spin. DFT starts from a learned potential's guess (PET-MAD or PET-OMat) where that lies near the starting structure, and from the starting structure too where the guess goes far. A few collinear magnetic orders are tried wherever a moment survives, and the relaxation keeps the starting symmetry unless such an order lowers it. All this is at 0 K, for perfectly ordered crystals, without zero-point energy, spin–orbit coupling, a Hubbard U or long-range dispersion forces. VASP gives the energies, forces and stresses, and our own optimiser moves the atoms and the cell, with the stress corrected for the finite cutoff."}, "values": {"volume_Å3_per_atom": 22.67, "density_g_per_cm3": 10.59, "formation_energy_eV_per_atom": 0.008, "band_gap_eV": 0.6, "least_direct_gap_eV": 1.04, "magnetic_order": "none"}, "structure": {"cell": {"a": 6.034, "b": 6.815, "c": 3.307}, "sites": [["Os", "2a", 0, 0, 0], ["Sb", "4g", 0.1835, 0.3592, 0]], "relaxed_in": "LAK", "starting_structure": "a measured one from the Crystallography Open Database", "before_relaxation": {"space_group": "Pnnm", "cell": {"a": 5.938, "b": 6.696, "c": 3.204}, "sites": [["Os", "2a", 0, 0, 0], ["Sb", "4g", 0.1804, 0.3589, 0]]}}, "measured": ["Measured at 298 K: a = 5.938 Å, b = 6.696 Å and c = 3.204 Å (Bugaris et al., Inorganic Chemistry, 2014; COD 4340967). The relaxed volume is 6.8% larger. In the measured cell, the relaxed fractional coordinates put every atom within 0.02 Å of its measured place."], "notes_on_the_results": {"notes": ["Relaxed OsSb₂: space group Pnnm, 6 atoms in the primitive cell, 22.67 Å³ per atom, 10.59 g/cm³", "Neighbours: Os has 6 Sb (2 at 2.69 and 4 at 2.70 Å) and 2 Os at 3.31 Å. Sb has 3 Os (1 at 2.69 and 2 at 2.70 Å) and 1 Sb at 2.93 Å.", "Formation energy: 0.008 eV per atom, from hcp Os (space group P6_3/mmc) and rhombohedral Sb (space group R-3m).", "Magnetism: no moments survive from a start with parallel spins.", "Band gap (LAK): 0.60 eV, indirect, from the zone-boundary point k = (0.5, 0.5, 0.5) to a point near k = (0, 0, 0.25). The least direct gap is 1.04 eV, at a point near k = (0, 0.23, 0.25). Here k is in the reciprocal axes of the conventional cell."]}, "run_times": {"this_calculation": ["VASP, LAK single point, 3 runs (6 atoms): from 82 s (32 k-points, spin-polarised, light settings) to 3.9 min (160 k-points) on 4 vCPUs (AMD EPYC), summing to 7.8 min.", "The learned potential PET-OMat, finite-difference Hessian to precondition DFT's relaxation (6 atoms): 10 s on 4 vCPUs (AMD EPYC).", "VASP, LAK relaxation (6 atoms, 72 k-points, 5 steps): 4.3 min on 4 vCPUs (AMD EPYC).", "VASP, LAK single point with band energies (6 atoms, 160 k-points, bands at 231 k-points): 5.9 min on 16 vCPUs (AMD EPYC).", "Together these used 2.4 vCPU-hours."]}}